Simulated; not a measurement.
{"material": "amorphous SiO₂/largely crystalline HfO₂ with an oxide layer of 50% Na and 50% Zr", "family": "dipole layers between amorphous silica and largely crystalline hafnia", "design": {"dopant": "Zr", "codopant": "Na", "share": 50}, "added_cations_1e14_per_cm2": {"Na": 3.63, "Zr": 3.63}, "method": "Learned potentials made this structure. NEP89 quenched the two films, and PET-MAD relaxed them, and then, with every mass set to 25 u, melted the middle of the stack at 5000 K, held it at 3200 K for 4.5 ps, cooled it to 1400 K in 9 ps and then to 100 K, and relaxed it. r²SCAN at 500 eV (PAW, Γ point, dipole correction) then relaxed it for up to 12 steps, towards 0.12 eV/Å. Atoms tagged 0 stayed where the potentials put them, and those tagged 2 moved as one body. The undoped stacks' and crystalline oxides' values were calculated beforehand in the DFT code, with the same PAW files. A threshold shift is the vacuum step of a blank, which is the same stack with a layer of HfO₂, less this stack's.", "check_against_measurements": "This method missed its check: for six elements, differences between mean shifts were 0.32 V off, where 0.25 was allowed and predicting no change gives 0.44. That supports a large change's direction, and not its size. The other quantities are unchecked. No measured shift was compared for Na. No measured shift was compared for Zr.", "limits": "There is no silicon channel, gate metal or fixed charge, and the layer was put at the interface by hand. The potentials have no explicit long-range electrostatics. PET-MAD's energies favour large dipoles more than r²SCAN's do, so it probably exaggerates differences between layers. The slab's free faces can set its gap. The melt's height is fixed by an assumed volume for each oxide, which the added thickness mostly repeats.", "note": "This is one small glass. Its step scatters from glass to glass by 0.6 to 1.2 V, depending on the layer, so only the mean of many is a prediction. A state's shares are as the DFT code divides it among the atoms, and another division would give other shares.", "zero_of_the_shifts": "The blank only adds HfO₂ to HfO₂, which should shift nothing, yet its vacuum step lies 0.26 ± 0.05 V from that of the stack with no layer, for an unknown cause. So the zero of these shifts is unsure by about that much, and those from the blank were mostly more negative than the measured ones.", "threshold_shift_of_all_cells_V": {"mean": -0.966, "standard_error": 0.083, "cells": 127, "mean_from_the_stack_with_no_layer": -0.701}, "r2SCAN": {"vacuum_step_hafnia_less_silica_eV": -1.125, "slab_gap_eV": 3.968, "highest_filled_state_shares": {"Si": 0.04, "O": 0.92, "Hf": 0.0, "Na": 0.03, "Zr": 0.01}, "lowest_empty_state_shares": {"Si": 0.0, "O": 0.39, "Hf": 0.57, "Na": 0.0, "Zr": 0.04}, "threshold_shift_V": -1.017, "largest_force_left_eV_per_angstrom": 0.095, "dopants": {"Na": {"effective_coordination_number": 3.89, "oxygen_bond_angstrom": 2.406, "share_of_its_oxygens_on_Si": 0.47, "share_of_its_oxygens_on_Hf": 0.53}, "Zr": {"effective_coordination_number": 5.09, "oxygen_bond_angstrom": 2.068, "share_of_its_oxygens_on_Si": 0.32, "share_of_its_oxygens_on_Hf": 0.68}}, "Si_O_Si_bridges": 43, "oxygens_on_one_Si": 10, "O_O_bonds": 0}, "structure_from_the_learned_potentials": {"cell_angstrom": [10.5, 10.5, 29.0], "elements": "Si Si O O O Si O Si Si O O Si O O Si O O O O O O Si O O Si Si Si Si O O O Si O O O O Si O Si O O O O O Si O O O Si O O Si O Si O O Si O O O Si O Si O O O O O Si O Si O Hf O Hf O O O O O O O O O Hf Hf Hf Hf O O O O O O O Hf Hf Hf O O O O O Hf Hf O O O O Hf O Hf O O O Hf O Hf Hf O Hf O O Hf O O O O Hf Hf Hf O Hf O O O O O Hf O Hf O O O O Na O Na O O Zr Na O Zr Na O Zr O Zr O O O", "tags": "110100111011100001001011010000100110001000000011011111000101111100111011111111111121212121222112112221222221222212122122121212212121112121111222111111111111111111", "positions_angstrom": [[7.666, 3.898, 10.748], [5.72, 7.515, 9.731], [6.332, 1.3, 5.407], [3.943, 0.237, 14.867], [5.314, 8.679, 8.614], [4.929, 1.329, 6.261], [4.334, 1.142, 12.416], [4.891, 1.126, 13.928], [0.698, 10.419, 11.764], [9.841, 3.925, 7.134], [4.905, 2.684, 14.423], [10.277, 9.507, 14.655], [1.137, 3.781, 11.78], [1.359, 10.039, 5.654], [8.41, 9.022, 7.601], [3.289, 8.158, 5.834], [5.456, 6.79, 6.63], [6.207, 3.472, 11.304], [3.045, 9.826, 7.847], [9.927, 9.384, 7.172], [4.492, 6.581, 10.195], [8.284, 3.799, 7.596], [2.65, 1.992, 10.464], [0.279, 9.653, 13.104], [10.483, 0.13, 6.299], [8.744, 6.417, 11.973], [7.74, 1.018, 6.181], [6.879, 6.454, 7.325], [4.402, 2.863, 6.341], [0.426, 1.409, 7.169], [0.355, 1.464, 11.545], [3.821, 6.833, 6.613], [3.861, 0.31, 5.57], [9.968, 5.623, 12.554], [8.784, 3.083, 11.572], [8.003, 7.577, 6.996], [0.567, 2.962, 7.56], [3.082, 6.84, 8.091], [1.136, 2.594, 10.658], [7.867, 2.301, 7.168], [8.279, 9.181, 9.193], [9.19, 0.723, 5.428], [6.716, 6.516, 8.944], [3.444, 5.372, 5.987], [4.472, 10.071, 8.62], [1.948, 3.514, 6.986], [0.837, 10.304, 15.584], [4.368, 10.496, 10.145], [2.856, 9.693, 6.216], [2.073, 6.15, 12.883], [6.533, 0.811, 13.852], [3.433, 5.788, 9.275], [6.306, 8.044, 11.145], [7.457, 10.022, 13.443], [8.104, 3.951, 9.188], [0.556, 2.949, 9.178], [3.469, 4.04, 6.936], [10.42, 9.68, 10.552], [7.447, 10.14, 6.963], [9.257, 7.566, 10.966], [6.354, 7.531, 12.716], [2.286, 10.156, 11.612], [2.326, 4.958, 11.912], [3.694, 4.174, 12.253], [3.98, 4.497, 8.441], [5.157, 0.792, 7.794], [7.884, 7.138, 13.13], [8.116, 9.888, 11.923], [3.415, 0.754, 11.179], [7.414, 4.981, 6.9], [8.898, 9.12, 10.682], [7.686, 5.464, 11.234], [7.662, 6.882, 19.156], [2.448, 3.928, 15.702], [7.598, 10.022, 19.489], [1.603, 0.14, 18.433], [7.777, 6.375, 16.893], [5.83, 2.788, 19.962], [9.54, 3.076, 19.884], [0.815, 3.032, 18.034], [5.382, 6.327, 13.047], [7.589, 1.244, 18.525], [2.402, 9.546, 23.584], [9.152, 8.253, 20.008], [2.4, 2.862, 22.059], [0.579, 1.608, 19.431], [5.899, 8.111, 22.064], [7.433, 4.58, 15.933], [4.15, 6.707, 21.578], [9.713, 0.11, 19.528], [9.401, 9.542, 23.589], [7.65, 9.229, 21.772], [2.399, 1.486, 23.531], [7.53, 8.735, 18.048], [3.686, 9.048, 17.205], [4.152, 0.196, 23.156], [0.556, 4.792, 19.174], [7.594, 3.21, 18.806], [2.4, 6.736, 23.534], [0.65, 9.229, 21.769], [0.653, 6.708, 21.578], [9.397, 5.873, 19.002], [0.65, 3.979, 21.766], [5.9, 2.862, 22.059], [7.651, 0.195, 23.157], [2.398, 4.294, 23.585], [7.648, 6.709, 21.578], [4.086, 3.859, 18.309], [4.149, 1.458, 21.575], [7.651, 5.446, 23.158], [0.653, 1.457, 21.573], [9.4, 2.862, 22.058], [6.086, 8.177, 20.014], [5.902, 4.29, 23.588], [5.178, 0.014, 19.272], [4.15, 5.446, 23.16], [7.652, 1.458, 21.574], [4.317, 3.515, 16.325], [0.651, 5.445, 23.156], [9.401, 6.732, 23.532], [0.503, 8.996, 19.296], [4.151, 3.98, 21.771], [0.773, 5.507, 17.243], [9.4, 8.111, 22.063], [0.23, 8.149, 17.645], [4.153, 9.232, 21.767], [9.4, 1.482, 23.527], [2.402, 2.402, 20.008], [2.401, 8.112, 22.062], [4.221, 8.704, 19.107], [0.651, 0.196, 23.155], [2.322, 5.338, 19.78], [4.322, 5.324, 19.597], [9.617, 5.092, 15.248], [5.9, 9.54, 23.593], [4.498, 6.83, 18.415], [9.401, 4.292, 23.586], [2.397, 8.421, 19.936], [2.684, 0.031, 16.47], [3.724, 1.6, 17.211], [9.789, 6.75, 16.594], [5.901, 1.48, 23.526], [7.651, 3.98, 21.769], [5.898, 6.731, 23.534], [5.392, 5.061, 15.505], [1.11, 7.508, 11.476], [6.375, 3.18, 17.009], [7.74, 1.155, 16.235], [6.272, 8.882, 13.635], [8.797, 3.574, 17.16], [9.494, 3.812, 13.288], [2.597, 6.135, 14.956], [10.154, 7.951, 15.042], [5.491, 4.28, 13.02], [5.702, 7.492, 16.363], [6.578, 5.17, 19.271], [4.236, 1.825, 19.253], [7.525, 3.995, 13.98], [0.468, 3.71, 16.14], [8.682, 10.082, 14.547], [10.414, 2.626, 14.556], [2.243, 5.458, 10.3]]}, "structure_after_r2SCAN": {"cell_angstrom": [10.5, 10.5, 29.0], "elements": "Si Si O O O Si O Si Si O O Si O O Si O O O O O O Si O O Si Si Si Si O O O Si O O O O Si O Si O O O O O Si O O O Si O O Si O Si O O Si O O O Si O Si O O O O O Si O Si O Hf O Hf O O O O O O O O O Hf Hf Hf Hf O O O O O O O Hf Hf Hf O O O O O Hf Hf O O O O Hf O Hf O O O Hf O Hf Hf O Hf O O Hf O O O O Hf Hf Hf O Hf O O O O O Hf O Hf O O O O Na O Na O O Zr Na O Zr Na O Zr O Zr O O O", "tags": "110100111011100001001011010000100110001000000011011111000101111100111011111111111121212121222112112221222221222212122122121212212121112121111222111111111111111111", "positions_angstrom": [[7.754, 3.965, 10.752], [5.739, 7.532, 9.727], [6.332, 1.3, 5.407], [4.047, 0.241, 14.705], [5.314, 8.679, 8.614], [4.929, 1.329, 6.261], [4.408, 1.256, 12.314], [4.977, 1.18, 13.808], [0.744, 10.509, 11.676], [9.841, 3.925, 7.134], [4.998, 2.712, 14.343], [10.352, 9.593, 14.546], [1.213, 3.839, 11.787], [1.359, 10.039, 5.654], [8.41, 9.022, 7.601], [3.289, 8.158, 5.834], [5.456, 6.79, 6.63], [6.313, 3.561, 11.337], [3.045, 9.826, 7.847], [9.927, 9.384, 7.172], [4.521, 6.592, 10.189], [8.284, 3.799, 7.596], [2.681, 2.063, 10.41], [0.299, 9.674, 12.971], [10.483, 0.13, 6.299], [8.83, 6.507, 11.917], [7.74, 1.018, 6.181], [6.879, 6.454, 7.325], [4.402, 2.863, 6.341], [0.426, 1.409, 7.169], [0.422, 1.562, 11.593], [3.821, 6.833, 6.613], [3.861, 0.31, 5.57], [10.085, 5.748, 12.475], [8.907, 3.171, 11.536], [8.003, 7.577, 6.996], [0.567, 2.962, 7.56], [3.082, 6.84, 8.091], [1.174, 2.663, 10.651], [7.867, 2.301, 7.168], [8.279, 9.181, 9.193], [9.19, 0.723, 5.428], [6.716, 6.516, 8.944], [3.444, 5.372, 5.987], [4.472, 10.071, 8.62], [1.948, 3.514, 6.986], [0.948, 10.384, 15.421], [4.392, 10.519, 10.13], [2.856, 9.693, 6.216], [2.201, 6.135, 12.965], [6.614, 0.892, 13.733], [3.453, 5.802, 9.277], [6.342, 8.099, 11.123], [7.542, 10.113, 13.371], [8.104, 3.951, 9.188], [0.556, 2.949, 9.178], [3.469, 4.04, 6.936], [10.438, 9.877, 10.427], [7.447, 10.14, 6.963], [9.369, 7.714, 11.003], [6.411, 7.595, 12.688], [2.33, 10.235, 11.576], [2.424, 4.995, 11.925], [3.797, 4.213, 12.235], [3.98, 4.497, 8.441], [5.157, 0.792, 7.794], [7.928, 7.153, 13.088], [8.156, 9.989, 11.854], [3.45, 0.831, 11.125], [7.414, 4.981, 6.9], [8.968, 9.229, 10.636], [7.819, 5.555, 11.135], [7.792, 6.998, 18.935], [2.684, 4.141, 15.531], [7.767, 10.144, 19.295], [1.753, 0.234, 18.244], [7.923, 6.534, 16.728], [5.968, 2.873, 19.776], [9.694, 3.179, 19.697], [0.968, 3.136, 17.832], [5.388, 6.439, 13.025], [7.742, 1.358, 18.331], [2.546, 9.632, 23.376], [9.284, 8.373, 19.797], [2.544, 2.948, 21.85], [0.72, 1.712, 19.217], [6.043, 8.196, 21.856], [7.574, 4.715, 15.812], [4.294, 6.793, 21.37], [9.859, 0.22, 19.314], [9.545, 9.628, 23.38], [7.794, 9.315, 21.563], [2.543, 1.571, 23.323], [7.663, 8.895, 17.824], [3.853, 9.138, 17.014], [4.296, 0.282, 22.948], [0.694, 4.902, 19.021], [7.743, 3.319, 18.652], [2.544, 6.822, 23.325], [0.794, 9.315, 21.56], [0.797, 6.794, 21.369], [9.549, 6.015, 18.804], [0.794, 4.065, 21.557], [6.044, 2.948, 21.85], [7.795, 0.281, 22.949], [2.542, 4.38, 23.377], [7.793, 6.795, 21.37], [4.233, 3.926, 18.168], [4.293, 1.544, 21.366], [7.795, 5.531, 22.949], [0.797, 1.543, 21.364], [9.544, 2.947, 21.85], [6.245, 8.278, 19.807], [6.046, 4.376, 23.379], [5.297, 0.098, 19.061], [4.294, 5.532, 22.951], [7.796, 1.543, 21.366], [4.48, 3.572, 16.21], [0.795, 5.531, 22.948], [9.545, 6.818, 23.323], [0.649, 9.098, 19.103], [4.295, 4.066, 21.562], [0.958, 5.626, 17.136], [9.544, 8.197, 21.854], [0.412, 8.265, 17.453], [4.298, 9.318, 21.559], [9.544, 1.567, 23.319], [2.534, 2.486, 19.809], [2.546, 8.198, 21.853], [4.365, 8.769, 18.908], [0.795, 0.282, 22.946], [2.479, 5.404, 19.612], [4.472, 5.412, 19.429], [9.796, 5.202, 15.112], [6.044, 9.626, 23.384], [4.646, 6.907, 18.239], [9.545, 4.378, 23.377], [2.54, 8.519, 19.735], [2.805, 0.096, 16.319], [3.838, 1.677, 17.018], [9.963, 6.827, 16.456], [6.046, 1.566, 23.317], [7.795, 4.066, 21.56], [6.042, 6.817, 23.325], [5.534, 5.079, 15.271], [1.053, 7.606, 11.988], [6.517, 3.302, 16.869], [8.041, 1.436, 16.042], [6.394, 8.943, 13.632], [8.926, 3.741, 17.037], [9.665, 3.914, 13.223], [3.452, 6.292, 14.731], [10.203, 8.04, 14.894], [5.582, 4.357, 13.032], [6.231, 8.204, 16.14], [6.728, 5.276, 19.086], [4.373, 1.905, 19.079], [7.681, 4.06, 13.9], [0.755, 3.887, 15.973], [8.772, 10.207, 14.468], [10.584, 2.721, 14.488], [2.29, 5.475, 10.322]]}, "run_times": ["melt and quench of 2 cells with the learned potential PET-MAD, 64 runs (162 atoms): 2,088 to 6,656 s each on 4 vCPUs (AMD EPYC, Intel Xeon).", "r²SCAN relaxation, 127 runs (162 atoms): 109 to 982 s each on 16 vCPUs (AMD EPYC, Intel Xeon).", "HSE06 single point, 4 runs (162 atoms): 477 to 1,001 s each on 16 vCPUs (AMD EPYC, Intel Xeon)."]}